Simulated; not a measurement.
{"formula": "Ti5W", "space_group": "P-62m", "property": "plasma frequency and Fermi velocity", "method": {"name": "r²SCAN", "program": "The DFT code and BoltzTraP2 26.3.1", "known_error": "In our tests on 28 metals, its plasma frequencies missed the measured ones by 13% in the median and were mostly too high, most of all in the magnets Fe and FeSn, at 1.7 and 2.6 times the measured."}, "notes": ["BoltzTraP2 interpolated the bands from 1050 irreducible k-points. The sums over the Fermi surface are at 300 K, without spin–orbit coupling. The plasma frequency is Drude's, unscreened. All electrons are taken to have one mean free path λ, which isn't calculated. Correlations that make electrons heavier are left out.", "These are the figures of the magnetic order that is given, and can change much with that order."], "caution": "The crystal's structure or ground state is in some doubt; see the notes after the results.", "structure": {"cell": {"a": 5.005, "c": 4.694}, "sites": [["Ti", "2c", "1/3", "2/3", 0], ["Ti", "3g", 0.3194, 0, 0.5], ["W", "1a", 0, 0, 0]], "relaxed_in": "r²SCAN", "starting_structure": "a calculated one from the Open Quantum Materials Database"}, "values": {"plasma_frequency_eV": 3.2, "rms_fermi_velocity_1e5_m_per_s": 2.2, "resistivity_times_mean_free_path_1e-16_ohm_m2": 11.3, "lowest_plasma_frequency_eV": 3.01, "highest_plasma_frequency_eV": 3.54, "resistivity_times_mean_free_path_along_best_axis_1e-16_ohm_m2": 8.9, "resistivity_times_mean_free_path_along_worst_axis_1e-16_ohm_m2": 13.1, "spin_polarisation_of_current_percent": 19}, "ground_state": {"method": "r²SCAN", "program": "dft", "energy_above_hull_meV_per_atom": 148, "magnetic_order": "ferromagnetic"}, "notes_on_the_results": {"notes": ["The plasma frequency is 3.01 eV in the ab plane and 3.54 along c, with a root mean square of 3.20.", "The resistivity times λ is 13.1 × 10⁻¹⁶ Ω m² in the ab plane and 8.90 along c, with a harmonic mean of 11.3.", "The mean plasma frequency is 2.47 eV for the majority spin and 2.03 eV for the minority spin, which add in squares. In these sums the two spins have 0.74 and 0.62 states per eV and atom, with root-mean-square velocities of 2.31 and 2.07 × 10⁵ m/s. With one relaxation time, the current's spin polarisation is 19%, in favour of the majority spin.", "The remaining notes are on the crystal's structure and ground state.", "Another structure of this formula, one from Alexandria in space group Cmmm, lies 73 meV per atom below the crystal.", "DFT often gives a metal weak moments that the real one lacks, so this one's may not be real."]}, "run_times": {"this_property": ["r²SCAN single point with band energies (6 atoms, 1,100 k-points, bands at 72 k-points, spin-polarised): 51 s on 4 vCPUs (Intel Xeon).", "r²SCAN single point with band energies, 6 runs (6 atoms, 1,100 k-points, spin-polarised): from 8 s (bands at 168 k-points) to 34 s (bands at 407 k-points) on 16 vCPUs, summing to 2.2 min.", "BoltzTraP2, band interpolation and Boltzmann transport, 4 runs (6 atoms): from 6 s (15 bands, 72 irreducible k-points) to 16 s (16 bands, 1,050 irreducible k-points) on 4 vCPUs (AMD EPYC), summing to 36 s.", "Together these used 42 vCPU-minutes."]}}